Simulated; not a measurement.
{"formula": "CeRu4Sb12", "space_group": "Im-3", "property": "relaxed structure and ground state", "method": {"name": "r²SCAN+D3", "program": "dft", "in_general": "The crystal is relaxed with density functional theory in a plane-wave PAW code, using r²SCAN+D3, with spin. That is r²SCAN, a meta-GGA functional, with the D3(BJ) correction for dispersion forces. DFT starts from a learned potential's guess (PET-MAD or PET-OMat) where that lies near the starting structure, and from the starting structure too where the guess goes far. A few collinear magnetic orders are tried wherever a moment survives, and the relaxation keeps the starting symmetry unless such an order lowers it. All this is at 0 K, for perfectly ordered crystals, without zero-point energy, spin–orbit coupling or a Hubbard U. D3 adds an attraction between pairs of atoms, whose strength goes by their elements and their numbers of neighbours. It is used with Becke–Johnson damping and without its three-body term. D4 has one, but its pair terms differ too, since they depend on charges and have other fitted numbers. In the binding between layers, chains or molecules, that difference outweighed the triples in about half of 38 crystals that we compared. For some elements the pairs' strength can change abruptly with the number of neighbours, which put steps of up to 75 meV per atom in the energies of their measured crystals as we scaled the cells. Such steps turned up with Cr, Mn, Fe, Co, Ni, Ge, Mo, Tc, Ru, Pd, In, Sn, W, Re, Tl and Pb, though seldom with some of them."}, "notes": ["r²SCAN leaves the 4f electron of trivalent Ce at the Fermi level, which can make an insulator a metal. A partly filled 4f shell has several states in r²SCAN, and a calculation can end in one that is up to 0.1 eV per atom above the lowest.", "The dispersion term of r²SCAN+D3 can change abruptly with an atom's number of neighbours. As we scaled measured crystals' cells, this put steps of up to 7 meV per atom in the energies of some with Ru. We didn't check this crystal or its elements' references for such a step. One could make its cell and energy wrong."], "values": {"volume_Å3_per_atom": 23.48, "density_g_per_cm3": 8.34, "formation_energy_eV_per_atom": -0.41, "band_gap_eV": 0.0, "magnetic_order": "antiferromagnetic", "net_spin_moment_μB_per_formula_unit": 0.0, "largest_atomic_spin_moment_μB": 1.03}, "structure": {"cell": {"a": 9.277}, "sites": [["Ce", "2a", 0, 0, 0], ["Ru", "8c", 0.25, 0.25, 0.25], ["Sb", "24g", 0, 0.1578, 0.3411]], "relaxed_in": "r²SCAN+D3", "starting_structure": "a calculated one from the Materials Project", "before_relaxation": {"space_group": "Im-3", "cell": {"a": 9.377}, "sites": [["Ce", "2a", 0, 0, 0], ["Ru", "8c", 0.25, 0.25, 0.25], ["Sb", "24g", 0, 0.158, 0.3383]]}}, "notes_on_the_results": {"notes": ["Relaxed CeRu₄Sb₁₂: space group Im-3, 17 atoms in the primitive cell, 23.48 Å³ per atom, 8.34 g/cm³", "Neighbours: Ce has 12 Sb at 3.49 Å [distorted icosahedron]. Ru has 6 Sb at 2.61 Å [octahedron, angles 84 to 96°]. Sb has 2 Ru at 2.61 Å (125° apart), 2 Sb at 2.93 and 2.95 Å and 1 Ce at 3.49 Å.", "Formation energy: −0.410 eV per atom, from fcc Ce (space group Fm-3m), hcp Ru (space group P6_3/mmc) and rhombohedral Sb (space group R-3m).", "Magnetism: antiferromagnetic, with no net moment. Spins are opposed in all of the Ce–Ce pairs at 8.03 Å and in none at 9.28 Å. The spins form alternating (100) layers, 4.6 Å apart. The moments within atomic spheres, whose radii are about 0.4 of each atom's shortest bond and so grow with it, are Ce ±1.03 μB.", "This is the lowest state found from four collinear starts. On the structure relaxed from parallel spins, rougher runs with fewer k-points give the states these energies in meV per Ce, by the share of Ce–Ce pairs that are opposed: this order (all at 8.03 Å), −17.6; half at 8.03 Å, −6.6; parallel, 0; no moments, +157. With the full k-points, and relaxed only where that promised a gain, this state lies 13.5 meV per Ce below parallel spins. This order promised next to none, so its structure is the one to which the parallel start relaxed.", "Band gap (r²SCAN+D3): none, as the valence and conduction bands overlap, by at least 0.11 eV. The density of states at the Fermi level, averaged over about 0.1 eV, is 0.28 per eV per atom."]}, "run_times": {"this_calculation": ["r²SCAN+D3 single point, 5 runs (17 atoms): from 27 s (5×5×5 k-mesh, light settings) to 4.3 min (5×5×5 k-mesh, spin-polarised, light settings) on 4 vCPUs (AMD EPYC), summing to 12 min.", "r²SCAN+D3 single point, 4 runs (spin-polarised): from 32 s (34 atoms, 54 k-points, light settings) to 8.7 min (34 atoms, 64 k-points, light settings) on 16 vCPUs (AMD EPYC), summing to 17 min.", "r²SCAN+D3 relaxation (17 atoms, 5×5×5 k-mesh, spin-polarised, 5 steps): 64 s on 16 vCPUs (AMD EPYC).", "r²SCAN+D3 single point with band energies, 4 runs (34 atoms, 108 k-points, spin-polarised): from 4.9 min (bands at 16 k-points) to 10 min (bands at 32 k-points) on 16 vCPUs, summing to 32 min.", "s-dftd3, D3 dispersion energies at several volumes (17 atoms): 1 s on 4 vCPUs (Intel Xeon).", "Together these used 14 vCPU-hours."]}}